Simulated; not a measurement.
{"formula": "Nb3S2", "space_group": "I4/mmm", "property": "electron–phonon coupling and superconductivity", "method": {"name": "Harmonic phonons and their coupling to the electrons by linear response in r²SCAN, without spin–orbit coupling, and then the isotropic Eliashberg equations, with an assumed μ* of 0.13, the conventional value (arXiv:cond-mat/9604124), which we take at the phonons' root mean square energy", "program": "dft", "known_error": "In our tests on 39 superconductors it gave 0.3 to 5.5 times the measured transition temperature, and typically 1.3 times, on 20 its λ was typically 1.5 times the value inferred from experiment, and a few metals that hardly superconduct, or don't, got transitions of up to 12 K."}, "notes": ["The mesh of phonons stands for a supercell 16 Å wide. The electrons' smearing of 0.4 eV, with which the phonons were calculated, can hide a weak charge-density wave. For the sums over the Fermi surface, the phonons and their coupling were interpolated onto a much denser mesh.", "Our own script gets the gap at 0 K, which is Δ and not 2Δ, from the isotropic transition by Mitrović's fit, the coherence length from that gap, and the penetration depth from λ and the plasma energy, as means over directions for a crystal without defects."], "caution": "Some of these results are doubtful; see the notes after them.", "values": {"electron_phonon_coupling_lambda": 0.51, "lambda_by_the_element_that_moves": {"Nb": 0.36, "S": 0.14}, "three_lowest_branches_share_of_lambda_percent": 33, "most_strongly_coupled_share_of_the_zone_that_gives_half_of_lambda_percent": 39, "superconducting_temperature_K": 1.6, "superconducting_temperature_at_other_mu_star_K": {"0.10": 2.7, "0.16": 0.82}, "superconducting_temperature_anisotropic_K": 2.4, "superconducting_temperature_by_mcmillans_formula_K": 1.8, "superconducting_temperature_by_allen_and_dynes_formula_K": 1.8, "superconducting_gap_meV": 0.24, "gap_spread_percent": 120, "london_penetration_depth_nm": 58, "coherence_length_nm": 320, "sommerfeld_coefficient_with_phonon_enhancement_mJ_per_K2_per_mol_of_formula_units": 7.1, "states_of_both_spins_at_fermi_level_per_eV_per_atom": 0.4, "plasma_energy_eV": 4.2, "root_mean_square_fermi_speed_1e6_m_per_s": 0.55, "coupling_weighted_logarithmic_mean_phonon_energy_meV": 20, "coupling_weighted_root_mean_square_phonon_energy_meV": 23, "lambda_times_mean_square_phonon_energy_meV2": 260, "phonon_energy_below_which_half_of_lambda_lies_meV": 20, "highest_phonon_energy_meV": 42}, "structure": {"cell": {"a": 3.34, "c": 15.446}, "sites": [["Nb", "2a", 0, 0, 0], ["Nb", "4e", 0, 0, 0.393], ["S", "4e", 0, 0, 0.1693]], "relaxed_in": "r²SCAN+rVV10", "starting_structure": "a calculated one from the Alexandria database"}, "ground_state": {"method": "r²SCAN+rVV10", "program": "dft", "energy_above_hull_meV_per_atom": 69, "magnetic_order": "none"}, "notes_on_the_results": {"notes": ["The values aren't for the structure given, but for the one to which it relaxes again in r²SCAN without dispersion forces, where its volume is 5.3% larger, its cell's proportions change by 5% and its atoms move by up to 0.11 Å.", "The anisotropic transition temperature is from equations that let the gap vary over the Fermi surface, and follow the density of states away from the Fermi level. At a quarter of that temperature, the middle 90% of the states at the Fermi level have gaps of 0.14 to 0.49 meV, a spread of 116% of their mean. Those gaps fall into two groups, with about 80% of the states near 0.27 and the rest near 0.49 meV.", "The isotropic gap and coherence length may be far off in a crystal with two groups of gaps.", "With an eighth of the points on the mesh for the Fermi surface, λ comes out 1% higher, and the transition 0.1 K higher. The density of states on the mesh for the Fermi surface is 6% above the converged one, so λ is probably about as much too high. The figure that is given for the states at the Fermi level is the converged one, and not the mesh's. There were 2 runs, in which the phonons' mesh, the k-points and the Fermi surface's mesh stood for supercells of the following widths. At 14, 29 and 86 Å, the softest phonons depended much on their interpolation, and λ was 0.52. The run at 16, 32 and 97 Å gave this result. The phonons were calculated directly at none of the wavevectors that would double the primitive cell, so an instability there could be missed.", "The remaining notes are on the crystal's structure and ground state.", "Learned potentials relaxed some other structures of this formula and put them higher, and DFT didn't calculate them, so one may still be lower."]}, "run_times": {"this_property": ["r²SCAN single point (5 atoms, 100 k-points): 5 s on 4 vCPUs (Intel Xeon).", "r²SCAN relaxation (5 atoms, 512 k-points, 8 steps): 19 s on 4 vCPUs (Intel Xeon).", "r²SCAN relaxation (5 atoms, 1,125 k-points, 4 steps): 10 s on 16 vCPUs (Intel Xeon).", "r²SCAN DFPT electron–phonon coupling with its ground state, Boltzmann resistivity and Eliashberg equations (5 atoms, 200 k-points, 25-point q-mesh, 5,400-point fine k- and q-mesh): 5.9 min on 16 vCPUs (AMD EPYC).", "r²SCAN DFPT electron–phonon coupling with its ground state, Boltzmann resistivity and Eliashberg equations (5 atoms, 392 k-points, 49-point q-mesh, 10,584-point fine k- and q-mesh): 43 min on 60 vCPUs (Intel Xeon).", "Together these used 45 vCPU-hours."]}}